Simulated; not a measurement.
{"formula": "K3TaF8", "space_group": "P6_3mc", "property": "large polarons", "method": {"name": "r²SCAN, by Fröhlich's model and Feynman's solution of it, from the band masses, the Born charges and the vibrations at Γ", "program": "dft", "known_error": "In our tests on six simple semiconductors and halides, the electrons' coupling lay within 20% of the value that follows from measurements in five (listed by Devreese, arXiv:cond-mat/0004497) and was half of it in CuCl (whose measured phonon we took from memory), and holes, edges of d or f bands and compounds of Pb, Bi or Po weren't tested."}, "notes": ["Spin–orbit coupling is left out. Where an edge is made of the levels of Ta, other than s levels, it can change that carrier's mass severalfold, and the other values change with the mass.", "Masses are in electron masses, at the polar phonons' energy from each band edge, and α is the Fröhlich coupling. The model leaves out short-range forces, which can trap a carrier whatever its α.", "The remaining notes are on the crystal's structure and ground state.", "The gap of a halide in r²SCAN is typically 25 to 35% too narrow, by our tests."], "caution": "Some of these results are doubtful; see the notes after them.", "values": {"electron_frohlich_coupling": 34.3, "electron_polaron_binding_meV": null, "electron_polaron_mass_m_e": null, "hole_frohlich_coupling": null, "hole_polaron_binding_meV": null, "hole_polaron_mass_m_e": null, "mean_longitudinal_polar_phonon_meV": 40}, "structure": {"cell": {"a": 8.227, "c": 6.242}, "sites": [["K", "6c", 0.1542, 0.8458, 0], ["Ta", "2b", "1/3", "2/3", 0.4953], ["F", "2a", 0, 0, 0.258], ["F", "2b", "1/3", "2/3", 0.8099], ["F", "6c", 0.2008, 0.7992, 0.5733], ["F", "6c", 0.438, 0.562, 0.2889]], "relaxed_in": "r²SCAN", "starting_structure": "a measured one from the Crystallography Open Database"}, "ground_state": {"method": "r²SCAN", "program": "dft", "energy_above_hull_meV_per_atom": 0, "magnetic_order": "none"}, "notes_on_the_results": {"notes": ["ε∞ is 2.13 and ε₀ is 5.89, and 1/ε∞ − 1/ε₀, as a mean over directions, is 0.299. The longitudinal polar modes that screen most lie between 21 and 73 meV. One mean stands for them only roughly.", "Electrons, at Γ: the conductivity mass is 31, and α uses ⟨√m⟩² = 36, over 2 bands. Summed over the polar modes, α is 34.26, and with a mean phonon of 40 meV the length √(ħ/2mω) is 1.6 Å. The polaron is bound by 5150 meV, and its mass is 2000000. With the band's anisotropy, the coupling is taken to add to the polaron's mass as α = 42.59 would in a round band. The bands' mixing, which is left out, would make the polaron heavier. By direction and band, the masses run from about 18 to 280 or more, so one mass stands for them only roughly. The polaron's binding and mass count as no value, since so strongly coupled a carrier may well trap itself and hop, which a large polaron's model doesn't describe.", "Holes, at Γ: the conductivity mass is 5.0, and α uses ⟨√m⟩² = 17. Summed over the polar modes, α is 23.38, and with a mean phonon of 41 meV the length √(ħ/2mω) is 2.3 Å. The polaron is bound by 2470 meV, and its mass is 670000. With the band's anisotropy, the coupling is taken to add to the polaron's mass as α = 51.17 would in a round band. By direction and band, the masses run from about 1.6 to 250 or more, so one mass stands for them only roughly. The polaron's binding and mass are unsure, since so strongly coupled a carrier may well trap itself and hop, which a large polaron's model doesn't describe. None of these numbers for the holes counts as a value, since in some directions their band turns back short of the energy at which its mass is fitted, which can make the conductivity mass several times too light."]}, "run_times": {"this_property": ["r²SCAN DFPT Γ-point phonons, permittivity and Born charges with their ground state (24 atoms, 36 k-points, further k-points of its own for the field's response): 41 s on 16 vCPUs (AMD EPYC).", "r²SCAN single point with band energies (24 atoms, 36 k-points, bands at 42 k-points): 15 s on 16 vCPUs (AMD EPYC).", "Together these used 15 vCPU-minutes."]}}